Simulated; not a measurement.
{"formula": "Li2IrIn", "space_group": "F-43m", "property": "Seebeck coefficient against doping and temperature", "of": {"carriers": "holes"}, "method": {"name": "Boltzmann equation at a constant relaxation time, on HSE06's bands with spin–orbit coupling, as our own script fitted them to its levels and r²SCAN's", "program": "The DFT code and BoltzTraP2 26.3.1", "known_error": "In our tests on five undoped semimetals at 300 K, it had the wrong sign in two, and missed the measured coefficients by 8 to 79 μV/K, while it gave another, Fe₂VAl, a false gap of about 1 eV. In later tests with the DFT code on ScAs and WSi₂, whose bands overlap by over 1 eV, it had the right signs, and missed their small coefficients by up to 7 μV/K. Our only test on a doped crystal whose bands overlap by over 0.1 eV in r²SCAN was Cu₃SbSe₄, which is really a semiconductor, and there it missed measured coefficients by up to 370 μV/K."}, "notes": ["Each mass is that of one parabolic band with as many holes and the same conductivity or Seebeck coefficient. Those are of the holes alone, and count the undoped crystal's own among them. The Seebeck mass is null where no such band was found.", "While one sign of carrier conducts, the coefficient depends on how the relaxation time changes with energy, and not on its length. The second set of values has scattering in proportion to the density of states, which in doped crystals missed measurements by more, nearly always falling short, and sometimes had the wrong sign. Among undoped semimetals it had the measured sign in CoSi, NbP, NbAs, TaAs and ScAs, but on r²SCAN's bands not in Fe₂VAl.", "Doping only moves the Fermi level in the static crystal's bands, which is crude at 10²¹ per cm³. Phonon drag and polarons are left out, and whether the crystal can be so doped or so heated isn't calculated."], "caution": "Some of these results are doubtful; see the notes after them.", "values": {"net_doping_per_cm3": [1e+18, 1e+19, 1e+20, 1e+21], "seebeck_coefficient_microvolt_per_K": {"300 K": [-4, -4, -4, -4], "600 K": [-8, -8, -8, -9], "900 K": [-12, -12, -12, -13]}, "seebeck_coefficient_with_scattering_by_density_of_states_microvolt_per_K": {"300 K": [-7, -7, -8, -8], "600 K": [-12, -12, -12, -13], "900 K": [-16, -16, -17, -17]}, "conductivity_over_relaxation_time_1e18_per_ohm_m_s": {"300 K": [780, 780, 780, 750], "600 K": [780, 780, 770, 750], "900 K": [770, 770, 770, 750]}, "undoped_seebeck_coefficient_microvolt_per_K": {"300 K": -4, "600 K": -8, "900 K": -12}, "undoped_seebeck_coefficient_with_scattering_by_density_of_states_microvolt_per_K": {"300 K": -7, "600 K": -12, "900 K": -16}, "undoped_conductivity_over_relaxation_time_1e18_per_ohm_m_s": {"300 K": 780, "600 K": 780, "900 K": 770}, "undoped_carriers_of_each_sign_per_cm3": {"300 K": 7.6e+21, "600 K": 7.6e+21, "900 K": 7.6e+21}, "fermi_level_below_the_valence_band_top_eV": {"300 K": [4.45, 4.45, 4.46, 4.5], "600 K": [4.45, 4.45, 4.46, 4.5], "900 K": [4.45, 4.45, 4.46, 4.5]}, "conductivity_mass_in_electron_masses": {"300 K": [0.6, 0.6, 0.61, 0.62], "600 K": [0.6, 0.6, 0.61, 0.62], "900 K": [0.61, 0.61, 0.61, 0.63]}, "seebeck_mass_in_electron_masses": {"300 K": [null, null, null, null], "600 K": [null, null, null, null], "900 K": [null, null, null, null]}, "overlap_of_these_bands_eV": 5.31}, "structure": {"cell": {"a": 6.262}, "sites": [["Li", "4a", 0, 0, 0], ["Li", "4c", 0.25, 0.25, 0.25], ["Ir", "4b", 0.5, 0.5, 0.5], ["In", "4d", 0.75, 0.75, 0.75]], "relaxed_in": "r²SCAN", "starting_structure": "a calculated one from the Materials Project"}, "ground_state": {"method": "r²SCAN", "program": "dft", "energy_above_hull_meV_per_atom": 35, "magnetic_order": "none"}, "notes_on_the_results": {"notes": ["The bands are r²SCAN's, corrected by a fit to HSE06's own levels at 78 k-points. Near the edges the fit misses a point that is left out of it by about 17 meV, on average.", "The bands have an overlap of 5.31 eV, against an overlap of 4.92 eV in r²SCAN with spin–orbit coupling. A narrow gap or an overlap can change much with the method, and these results with it.", "Within 0.3 eV of their top, the valence bands have maxima at Γ (one valley).", "BoltzTraP2 interpolated the bands from 693 k-points that symmetry leaves distinct, and misses further points in and around the overlap by about 1 meV.", "If the real crystal has a gap, even HSE06 may leave it too narrow or closed, since the structure was relaxed without one, which can move the bonds that set it.", "The undoped crystal's own electrons and holes change the coefficient by 10 μV/K or more up to 10²⁰ per cm³ at 300 K, up to 10²¹ at 600 K and up to 10²¹ at 900 K, and the second set's often at heavier doping and lower temperature too. Those values, of which some even have their sign reversed, hang on the overlap, and on giving electrons and holes the same relaxation time.", "The undoped values hang on the overlap, and the coefficient above all on the assumption that electrons and holes have the same relaxation time.", "No doping that was calculated gives the coefficient the carriers' own sign, so they have no power factor."]}, "run_times": {"this_property": ["r²SCAN+SOC single point with band energies, 4 runs (4 atoms, 1,024 k-points): from 9 s (bands at 32 k-points) to 13 s (bands at 35 k-points) on 4 vCPUs, summing to 44 s.", "r²SCAN+SOC single point with band energies, 3 runs (4 atoms, 1,024 k-points): from 11 s (bands at 188 k-points) to 12 s (bands at 250 k-points) on 16 vCPUs (AMD EPYC), summing to 35 s.", "Gaussian-process model of a hybrid's correction to the bands, 4 runs: 2 s each on 4 vCPUs (Intel Xeon), summing to 8 s.", "HSE06+SOC single point with band energies, 3 runs (4 atoms, 5×5×5 k-mesh, light settings): from 20 s (bands at 28 k-points) to 67 s (bands at 20 k-points) on 16 vCPUs, summing to 1.9 min.", "BoltzTraP2, band interpolation and Boltzmann transport (4 atoms, 14 bands, 693 irreducible k-points): 47 s on 4 vCPUs (Intel Xeon).", "BoltzTraP2, band interpolation and search for valleys (4 atoms, 14 bands, 693 irreducible k-points): 43 s on 4 vCPUs (Intel Xeon).", "Together these used 50 vCPU-minutes."]}}